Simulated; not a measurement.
{"formula": "CaSc2I6", "space_group": "P-1", "property": "magnetic ground state among collinear orders", "method": {"name": "r²SCAN+rVV10", "program": "dft", "known_error": "On insulators without a U in our tests, it told rightly whether a magnet has a net moment or is an antiferromagnet in 124 of 135, missed measured ordered moments by 0.4 μB on average, and gave an order to 9 of 22 that really have none. Its competing phases and elements may have used any of our builds. Put on one zero, their energies agreed within 0.13 meV per atom in nine of ten, but about one magnetic run in fifty ended in another state."}, "notes": ["The moments are spins alone, and a site's is that within a sphere whose radius is about 0.4 of its atom's shortest bond.", "A label such as Sc1 counts that element's sites, in the structure's order.", "The values with spin–orbit coupling rest on a further run, with no atom moved and the spins started along c. All the others leave it out.", "Without a U, the gap in r²SCAN+rVV10 of a compound with moments on an open d shell can be several times too narrow."], "caution": "Some of these results are doubtful; see the notes after them.", "values": {"magnetic_order": "antiferromagnetic", "kind_of_order_is_decided_in_this_method": true, "net_moment_μB_per_formula_unit": 0.0, "site_moments_μB": {"Sc1": [0.57, -0.57], "Sc2": [0.66, -0.66]}, "with_spin_orbit": {"sizes_of_spin_moments_μB": {"Sc": 0.61}}, "without_it_on_the_same_k_points": {"sizes_of_spin_moments_μB": {"Sc": 0.61}}, "list_of_orders": [{"order": "spins opposed in none of the Sc–Sc pairs at 3.53 Å, none at 7.24 Å and all at 8.00 Å", "energy_meV_per_magnetic_atom": -0.2}, {"order": "parallel spins", "energy_meV_per_magnetic_atom": 0}, {"order": "spins opposed in none of the Sc–Sc pairs at 3.53 Å, all at 7.24 Å and all at 8.00 Å", "energy_meV_per_magnetic_atom": 1.8}, {"order": "spins opposed in none of the Sc–Sc pairs at 3.53 Å, all at 7.24 Å and none at 8.00 Å", "energy_meV_per_magnetic_atom": 2.6}, {"order": "the ground state's order (spins opposed in 1/4 of the Sc–Sc pairs at 3.53 Å, all at 7.24 Å and half at 8.00 Å)", "energy_meV_per_magnetic_atom": 34}]}, "structure": {"cell": {"a": 8.209, "b": 8.37, "c": 10.881, "alpha": 111.14, "beta": 99.86, "gamma": 105.04}, "sites": [["Ca", "2i", 0.0028, 0.2553, 0.0054], ["Sc", "2i", 0.3637, 0.2392, 0.3568], ["Sc", "2i", 0.3754, 0.7794, 0.3721], ["I", "2i", 0.0745, 0.9152, 0.3161], ["I", "2i", 0.0905, 0.4254, 0.322], ["I", "2i", 0.2945, 0.0937, 0.0447], ["I", "2i", 0.2959, 0.5987, 0.0471], ["I", "2i", 0.3643, 0.9266, 0.6542], ["I", "2i", 0.3807, 0.4265, 0.6434]], "relaxed_in": "r²SCAN+rVV10", "starting_structure": "a calculated one from the Alexandria database"}, "ground_state": {"method": "r²SCAN+rVV10", "program": "dft", "energy_above_hull_meV_per_atom": 12}, "notes_on_the_results": {"notes": ["By their coarse meshes of k-points, the list's energies can be several meV off.", "The crystal's relaxation began in space group C2/m with 9 atoms in the primitive cell, and didn't keep that symmetry.", "Spins are parallel out to 3.94 Å, and opposed in all of the Sc1–Sc1 pairs at 4.06 Å and in all of the Sc1–Sc2 pairs at 4.44 Å. The spins form (1 1 −1) layers 2.3 to 2.7 Å apart, two up and two down.", "This is the lowest state found from 20 collinear starts. The list's distances and energies, per Sc, are from rougher runs with fewer k-points, on the structure to which parallel spins first relaxed. With the two compared states relaxed and with the full k-points, this state lies 4.5 meV per Sc below parallel spins. The order that is lowest in the list ends 21 meV per Sc above this one. It seems to lack the change of structure that this one has. So that difference may be no coupling of the spins, and the pattern of the opposed spins is in doubt. The list leaves out further states, from +60 up. In the list, the states at −0.2, 0, +1.8 and +2.6 are metals.", "This order ends lower than in the list, after a relaxation that strains the crystal by up to 1.8% and shifts atoms by up to 0.28 Å.", "Parallel spins gain 16.5 meV per Sc by a distortion that changes the crystal's symmetry, to which an opposed order led, and the comparison allows for that."]}}